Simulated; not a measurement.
{"material": "amorphous SiO₂/largely crystalline HfO₂ with an oxide layer of 50% Ba and 50% Mg", "family": "dipole layers between amorphous silica and largely crystalline hafnia", "design": {"dopant": "Ba", "codopant": "Mg", "share": 50}, "added_cations_1e14_per_cm2": {"Ba": 3.63, "Mg": 3.63}, "method": "Learned potentials made this structure. NEP89 quenched the two films, and PET-MAD relaxed them, and then, with every mass set to 25 u, melted the middle of the stack at 5000 K, held it at 3200 K for 4.5 ps, cooled it to 1400 K in 9 ps and then to 100 K, and relaxed it. r²SCAN at 500 eV (PAW, Γ point, dipole correction) then relaxed it for up to 12 steps, towards 0.12 eV/Å. Atoms tagged 0 stayed where the potentials put them, and those tagged 2 moved as one body. The undoped stacks' and crystalline oxides' values were calculated beforehand in the DFT code, with the same PAW files. A threshold shift is the vacuum step of a blank, which is the same stack with a layer of HfO₂, less this stack's.", "check_against_measurements": "This method missed its check: for six elements, differences between mean shifts were 0.32 V off, where 0.25 was allowed and predicting no change gives 0.44. That supports a large change's direction, and not its size. The other quantities are unchecked. No measured shift was compared for Ba.", "limits": "There is no silicon channel, gate metal or fixed charge, and the layer was put at the interface by hand. The potentials have no explicit long-range electrostatics. PET-MAD's energies favour large dipoles more than r²SCAN's do, so it probably exaggerates differences between layers. The slab's free faces can set its gap. The melt's height is fixed by an assumed volume for each oxide, which the added thickness mostly repeats.", "note": "This is one small glass. Its step scatters from glass to glass by 0.6 to 1.2 V, depending on the layer, so only the mean of many is a prediction. A state's shares are as the DFT code divides it among the atoms, and another division would give other shares.", "zero_of_the_shifts": "The blank only adds HfO₂ to HfO₂, which should shift nothing, yet its vacuum step lies 0.26 ± 0.05 V from that of the stack with no layer, for an unknown cause. So the zero of these shifts is unsure by about that much, and those from the blank were mostly more negative than the measured ones.", "threshold_shift_of_all_cells_V": {"mean": -0.983, "standard_error": 0.074, "cells": 128, "mean_from_the_stack_with_no_layer": -0.718}, "r2SCAN": {"vacuum_step_hafnia_less_silica_eV": 0.068, "slab_gap_eV": 3.575, "highest_filled_state_shares": {"O": 0.93, "Si": 0.0, "Hf": 0.04, "Ba": 0.02, "Mg": 0.01}, "lowest_empty_state_shares": {"O": 0.68, "Si": 0.24, "Hf": 0.0, "Ba": 0.06, "Mg": 0.01}, "threshold_shift_V": -1.748, "largest_force_left_eV_per_angstrom": 0.32, "dopants": {"Ba": {"effective_coordination_number": 5.1, "oxygen_bond_angstrom": 2.653, "share_of_its_oxygens_on_Si": 0.61, "share_of_its_oxygens_on_Hf": 0.44}, "Mg": {"effective_coordination_number": 4.07, "oxygen_bond_angstrom": 2.035, "share_of_its_oxygens_on_Si": 0.64, "share_of_its_oxygens_on_Hf": 0.43}}, "Si_O_Si_bridges": 42, "oxygens_on_one_Si": 12, "O_O_bonds": 0}, "structure_from_the_learned_potentials": {"cell_angstrom": [10.5, 10.5, 29.0], "elements": "O O Si O O Si O Si Si O O O Si O O O O O O O O O O Si O O O O O Si Si O Si Si O O O O Si O O O O Si Si O Si Si Si O O Si Si O Si O O O Si O O O Si O Si O O Si O O O Si O O Hf O O O Hf O Hf O O O O O O Hf O O Hf O O O O O Hf O Hf O Hf O Hf O Hf Hf O Hf Hf Hf O Hf O O Hf O O Hf O Hf O Hf O O O O O O O O Hf Hf O Hf O O O O Hf O Hf O O O O O O O O Ba Ba O Ba Mg Mg Ba O Mg Mg O", "tags": "1011100100000111101111000110011001011110001000101000001011010010000110101212212112111221121111211222112222122221212121221122122111121112222112121111111111111111", "positions_angstrom": [[7.34, 8.907, 11.686], [4.267, 9.809, 8.832], [2.406, 2.893, 10.656], [0.302, 5.382, 12.465], [0.849, 3.267, 11.04], [1.011, 0.326, 6.785], [6.202, 9.382, 6.912], [9.353, 1.537, 12.727], [4.406, 6.244, 7.254], [1.91, 1.123, 5.683], [3.037, 5.492, 7.644], [6.726, 3.792, 5.224], [10.164, 8.204, 6.672], [0.88, 6.035, 10.13], [10.0, 2.533, 13.793], [4.656, 2.427, 14.08], [9.159, 4.483, 10.495], [7.624, 4.59, 7.642], [1.85, 9.611, 10.538], [0.142, 0.739, 12.026], [3.291, 3.329, 11.941], [2.801, 1.411, 10.078], [8.337, 10.475, 7.902], [10.288, 6.881, 9.214], [7.386, 8.302, 8.951], [2.494, 3.961, 9.436], [9.979, 7.442, 16.379], [5.408, 3.419, 7.506], [9.9, 5.67, 8.208], [4.887, 0.816, 14.532], [7.129, 9.769, 13.136], [10.489, 1.35, 7.49], [3.357, 1.663, 6.21], [0.361, 9.756, 11.379], [8.288, 2.269, 6.57], [9.514, 9.652, 10.407], [0.453, 8.578, 12.464], [4.478, 5.098, 13.57], [8.27, 8.573, 10.372], [9.252, 4.658, 5.72], [2.946, 2.609, 7.491], [0.332, 9.541, 6.059], [5.682, 0.045, 13.235], [2.288, 4.052, 7.819], [7.985, 3.82, 6.252], [8.599, 2.178, 9.206], [8.179, 3.204, 10.367], [4.647, 9.438, 7.291], [2.75, 10.416, 9.391], [0.233, 6.815, 6.037], [1.908, 10.267, 8.009], [6.268, 4.406, 8.495], [8.918, 1.454, 7.809], [4.84, 5.424, 5.888], [3.736, 3.66, 13.544], [10.433, 8.205, 8.286], [8.395, 5.436, 17.103], [6.686, 3.801, 9.95], [7.622, 9.087, 7.566], [9.138, 7.18, 10.358], [4.16, 0.255, 6.438], [5.475, 5.844, 8.462], [0.16, 4.756, 11.006], [4.175, 7.852, 7.044], [10.364, 5.351, 6.676], [8.543, 8.26, 6.513], [1.026, 4.237, 6.818], [9.538, 5.905, 16.023], [3.386, 0.271, 14.803], [4.233, 2.712, 5.294], [8.325, 2.362, 11.726], [5.255, 3.833, 5.909], [0.074, 5.976, 18.46], [6.711, 0.688, 23.716], [7.042, 2.449, 19.613], [6.714, 4.188, 23.726], [1.46, 0.686, 23.716], [8.299, 9.42, 17.948], [2.755, 9.429, 23.347], [0.418, 2.4, 18.075], [6.812, 5.934, 19.671], [9.481, 2.436, 21.957], [5.602, 0.65, 20.051], [8.11, 4.353, 19.672], [2.971, 0.683, 19.867], [9.153, 7.688, 23.768], [6.759, 5.935, 21.764], [4.245, 4.089, 18.538], [5.59, 4.196, 20.144], [6.756, 9.438, 21.759], [1.693, 5.83, 19.61], [0.41, 0.684, 20.074], [5.474, 5.864, 18.121], [5.592, 7.677, 20.095], [6.76, 2.444, 21.762], [8.088, 0.645, 19.796], [9.632, 4.092, 18.3], [1.508, 5.932, 21.764], [2.758, 2.432, 23.35], [6.712, 7.689, 23.717], [6.985, 9.389, 19.594], [8.396, 2.458, 18.088], [8.007, 9.435, 23.342], [4.228, 9.431, 21.957], [0.094, 0.686, 22.242], [8.008, 2.434, 23.346], [5.619, 9.385, 18.106], [8.008, 5.935, 23.349], [2.757, 5.93, 23.351], [0.093, 7.685, 22.243], [3.901, 7.682, 23.774], [4.42, 0.698, 18.376], [3.906, 4.18, 23.776], [8.355, 0.361, 13.294], [5.342, 7.682, 22.246], [0.386, 7.82, 20.123], [4.23, 5.932, 21.963], [9.538, 0.707, 18.24], [1.46, 7.682, 23.719], [0.097, 4.185, 22.247], [2.906, 4.112, 20.013], [1.799, 9.456, 19.635], [9.152, 0.682, 23.767], [9.479, 9.436, 21.951], [1.529, 6.73, 14.444], [3.9, 0.677, 23.769], [1.51, 2.442, 21.763], [2.835, 7.554, 19.503], [0.352, 4.066, 20.063], [3.123, 2.378, 17.981], [4.331, 7.76, 18.126], [5.347, 4.184, 22.25], [5.596, 2.491, 18.214], [1.735, 2.358, 19.643], [2.756, 5.336, 17.802], [4.233, 2.435, 21.963], [1.506, 9.433, 21.76], [9.156, 4.183, 23.77], [5.342, 0.682, 22.244], [8.097, 7.512, 19.578], [9.709, 7.872, 18.37], [1.463, 4.185, 23.724], [9.481, 0.572, 16.291], [9.48, 5.935, 21.96], [3.923, 7.31, 16.265], [7.294, 8.817, 14.435], [0.191, 4.7, 16.126], [0.451, 9.487, 18.122], [5.851, 0.657, 15.832], [1.295, 1.806, 15.654], [2.719, 6.674, 12.276], [9.05, 5.891, 14.478], [1.884, 8.899, 15.667], [10.296, 7.063, 13.48], [7.676, 10.262, 15.921], [6.237, 6.397, 15.084], [2.346, 3.89, 14.436], [2.267, 5.556, 15.841], [0.209, 4.316, 14.088], [3.13, 9.566, 17.956]]}, "structure_after_r2SCAN": {"cell_angstrom": [10.5, 10.5, 29.0], "elements": "O O Si O O Si O Si Si O O O Si O O O O O O O O O O Si O O O O O Si Si O Si Si O O O O Si O O O O Si Si O Si Si Si O O Si Si O Si O O O Si O O O Si O Si O O Si O O O Si O O Hf O O O Hf O Hf O O O O O O Hf O O Hf O O O O O Hf O Hf O Hf O Hf O Hf Hf O Hf Hf Hf O Hf O O Hf O O Hf O Hf O Hf O O O O O O O O Hf Hf O Hf O O O O Hf O Hf O O O O O O O O Ba Ba O Ba Mg Mg Ba O Mg Mg O", "tags": "1011100100000111101111000110011001011110001000101000001011010010000110101212212112111221121111211222112222122221212121221122122111121112222112121111111111111111", "positions_angstrom": [[7.32, 8.767, 11.631], [4.267, 9.809, 8.832], [2.405, 2.856, 10.6], [0.386, 5.334, 12.428], [0.856, 3.226, 10.981], [1.011, 0.326, 6.785], [6.202, 9.382, 6.912], [9.356, 1.444, 12.626], [4.406, 6.244, 7.254], [1.91, 1.123, 5.683], [3.037, 5.492, 7.644], [6.726, 3.792, 5.224], [10.164, 8.204, 6.672], [0.887, 6.015, 10.091], [9.99, 2.445, 13.666], [4.668, 2.241, 13.896], [9.159, 4.449, 10.516], [7.624, 4.59, 7.642], [1.836, 9.522, 10.475], [0.186, 0.676, 11.946], [3.393, 3.316, 11.79], [2.781, 1.369, 10.05], [8.337, 10.475, 7.902], [10.288, 6.881, 9.214], [7.386, 8.302, 8.951], [2.511, 3.958, 9.417], [10.307, 7.16, 15.998], [5.408, 3.419, 7.506], [9.9, 5.67, 8.208], [4.825, 0.613, 14.271], [7.211, 9.638, 13.06], [10.489, 1.35, 7.49], [3.357, 1.663, 6.21], [0.378, 9.667, 11.361], [8.288, 2.269, 6.57], [9.516, 9.582, 10.402], [0.487, 8.483, 12.432], [4.429, 4.941, 13.684], [8.281, 8.508, 10.355], [9.252, 4.658, 5.72], [2.946, 2.609, 7.491], [0.332, 9.541, 6.059], [5.788, -0.08, 13.095], [2.288, 4.052, 7.819], [7.985, 3.82, 6.252], [8.599, 2.178, 9.206], [8.164, 3.184, 10.375], [4.647, 9.438, 7.291], [2.742, 10.378, 9.389], [0.233, 6.815, 6.037], [1.908, 10.267, 8.009], [6.268, 4.406, 8.495], [8.918, 1.454, 7.809], [4.84, 5.424, 5.888], [3.745, 3.486, 13.419], [10.433, 8.205, 8.286], [8.568, 5.579, 17.118], [6.681, 3.807, 9.95], [7.622, 9.087, 7.566], [9.124, 7.115, 10.328], [4.16, 0.255, 6.438], [5.475, 5.844, 8.462], [0.176, 4.729, 10.987], [4.175, 7.852, 7.044], [10.364, 5.351, 6.676], [8.543, 8.26, 6.513], [1.026, 4.237, 6.818], [9.617, 5.685, 15.868], [3.341, -0.006, 14.191], [4.233, 2.712, 5.294], [8.271, 2.276, 11.687], [5.255, 3.833, 5.909], [0.533, 5.629, 18.04], [7.193, 0.342, 23.264], [7.477, 2.127, 19.191], [7.196, 3.841, 23.274], [1.942, 0.34, 23.265], [8.768, 9.044, 17.635], [3.237, 9.082, 22.896], [0.861, 2.033, 17.673], [7.336, 5.606, 19.14], [9.963, 2.089, 21.505], [6.069, 0.302, 19.549], [8.58, 3.99, 19.317], [3.431, 0.362, 19.414], [9.634, 7.341, 23.317], [7.241, 5.588, 21.313], [4.705, 3.776, 18.069], [6.067, 3.9, 19.669], [7.238, 9.091, 21.307], [2.18, 5.499, 19.154], [0.88, 0.339, 19.643], [5.88, 5.556, 17.633], [6.048, 7.353, 19.597], [7.242, 2.098, 21.311], [8.556, 0.317, 19.414], [10.109, 3.714, 17.982], [1.99, 5.586, 21.313], [3.24, 2.085, 22.898], [7.194, 7.342, 23.266], [7.42, 9.063, 19.206], [8.848, 2.12, 17.697], [8.489, 9.088, 22.891], [4.71, 9.084, 21.505], [0.576, 0.339, 21.791], [8.49, 2.087, 22.895], [6.19, 9.038, 17.555], [8.49, 5.588, 22.898], [3.238, 5.583, 22.9], [0.575, 7.338, 21.792], [4.383, 7.335, 23.323], [4.898, 0.421, 17.807], [4.388, 3.834, 23.325], [8.432, 0.21, 13.151], [5.824, 7.336, 21.795], [0.888, 7.455, 19.701], [4.712, 5.586, 21.512], [9.98, 0.357, 17.915], [1.942, 7.335, 23.268], [0.579, 3.839, 21.795], [3.389, 3.792, 19.559], [2.283, 9.139, 19.219], [9.634, 0.336, 23.316], [9.961, 9.09, 21.499], [1.87, 6.531, 14.204], [4.382, 0.33, 23.318], [1.992, 2.095, 21.311], [3.309, 7.223, 19.065], [0.854, 3.719, 19.631], [3.582, 2.062, 17.528], [4.817, 7.482, 17.738], [5.829, 3.838, 21.799], [6.083, 2.211, 17.755], [2.244, 2.014, 19.204], [3.193, 5.007, 17.318], [4.715, 2.088, 21.511], [1.988, 9.086, 21.309], [9.638, 3.836, 23.318], [5.824, 0.336, 21.793], [8.577, 7.232, 19.372], [10.121, 7.49, 18.081], [1.945, 3.838, 23.273], [9.771, 0.169, 15.952], [9.962, 5.588, 21.509], [4.325, 7.078, 15.854], [7.397, 8.656, 14.323], [-0.018, 4.289, 15.933], [0.893, 9.124, 17.74], [5.557, 0.408, 15.708], [1.384, 1.46, 15.205], [2.827, 6.663, 12.018], [9.082, 5.709, 14.34], [2.178, 8.638, 15.486], [10.491, 6.965, 13.594], [7.97, 9.764, 15.878], [6.52, 6.136, 14.809], [2.332, 3.632, 14.228], [3.068, 5.455, 15.322], [0.339, 4.142, 13.976], [3.626, 9.238, 17.56]]}, "run_times": ["melt and quench of 2 cells with the learned potential PET-MAD, 64 runs (160 atoms): 2,010 to 4,848 s each on 4 vCPUs (AMD EPYC, Intel Xeon).", "r²SCAN relaxation, 128 runs (160 atoms): 110 to 1,041 s each on 16 vCPUs (AMD EPYC, Intel Xeon).", "HSE06 single point, 4 runs (160 atoms): 398 to 559 s each on 16 vCPUs (AMD EPYC)."]}